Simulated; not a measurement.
{"formula": "VOCl", "space_group": "Pmmn", "property": "the gap and the moments in a hybrid functional", "method": {"name": "a hybrid functional, starting from the crystal as relaxed in r²SCAN+U+rVV10 (U = 1 eV on V)", "program": "dft", "settings": {"hybrid": "PBE0"}, "run_in": "PBE0", "as_run": ["The DFT code calculated the crystal as relaxed in r²SCAN+U+rVV10, with no atom moved and in its magnetic order, in PBE0, which has 25% exact exchange at every range, with the rest of exchange and correlation from PBE."], "in_general": "Bands and any moments are made self-consistent in the hybrid from the ground state's magnetic order, with atoms held and without spin–orbit coupling. The less a crystal screens, the more exact exchange it needs. In our tests against 125 nonmagnetic solids' measured gaps, HSE06 was mostly nearer where PBE0 gave under 5 eV, which averaged 0.5 too wide. PBE0 was nearer above. Beyond 6.5 eV both fell short. The DFT code gives the levels and the moments, and our own scripts find the band edges among them."}, "structure": {"origin_choice": 2, "cell": {"a": 3.31, "b": 3.753, "c": 7.917}, "sites": [["V", "2a", 0.25, 0.25, 0.1166], ["O", "2b", 0.25, 0.75, 0.0457], ["Cl", "2b", 0.25, 0.75, 0.6687]], "relaxed_in": "r²SCAN+U+rVV10 (U = 1 eV on V)", "starting_structure": "a measured one from the Crystallography Open Database"}, "values": {"band_gap_by_PBE0_in_eV": 3.82}, "notes_on_the_results": {"notes": ["The DFT code calculated the crystal as relaxed in r²SCAN+U+rVV10, with no atom moved and in its magnetic order, in PBE0, which has 25% exact exchange at every range, with the rest of exchange and correlation from PBE.", "Band gap (PBE0): 3.82 eV, indirect. The least direct gap is 3.91 eV. That is in the zone of the magnetic cell, which is twice as large as the crystal's primitive cell and folds its bands. r²SCAN+U+rVV10's own gap is 1.56 eV, and its least direct gap is 1.62 eV.", "Moments in PBE0: V 1.52 (1.51 before) μB, with a net moment of 0.00 μB per formula unit."]}, "run_times": {"this_calculation": ["PBE0 single point with band energies (12 atoms, 40 k-points, bands at 8 k-points, spin-polarised): 31 s on 16 vCPUs (AMD EPYC)."]}}